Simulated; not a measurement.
{"material": "amorphous SiO₂/largely crystalline HfO₂ with an oxide layer of 50% Nd and 50% U, at 3.6×10¹⁴ cations/cm²", "family": "thinner and thicker dipole layers between amorphous silica and largely crystalline hafnia", "design": {"dopant": "U", "codopant": "Nd", "share": 50, "cations": 4}, "added_cations_1e14_per_cm2": {"Nd": 1.81, "U": 1.81}, "method": "Learned potentials made this structure. NEP89 quenched the two films, and PET-MAD relaxed them, and then, with every mass set to 25 u, melted the middle of the stack at 5000 K, held it at 3200 K for 4.5 ps, cooled it to 1400 K in 9 ps and then to 100 K, and relaxed it. r²SCAN in our DFT code at 500 eV (PAW, Γ point, dipole correction) then relaxed it for up to 12 steps, towards 0.12 eV/Å. Atoms tagged 0 stayed where the potentials put them, and those tagged 2 moved as one body. The undoped stacks' and crystalline oxides' values were calculated beforehand in our DFT code, with the same PAW files. A threshold shift is the vacuum step of a blank, which is the same stack with a layer of HfO₂, less this stack's. The learned potential is poor for open 4f shells, so it melted La in place of Nd, and only the DFT relaxation tells the two apart. There Nd is trivalent, with its 4f electrons held in the core, so their levels are left out of the gap. The blank's layer has as many cations as this one. What HSE06 adds to the blank is taken from a blank with eight. No cell was tested for whether bonds still join the silica to the hafnia.", "check_against_measurements": "At this dose the method failed its check. With La, Al and Y, mean shifts from the blank were 0.165 V off, where predicting no shift gives 0.166, though the three came out in the measured order. From the stack with no layer, which wasn't the check's zero, they were 0.05 V off. The measured values were interpolated or scaled from other doses, and the other elements and quantities are unchecked at this one. No measured shift was compared for Nd. No measured shift was compared for U.", "limits": "There is no silicon channel, gate metal or fixed charge, and the layer was put at the interface by hand. The potentials have no explicit long-range electrostatics. PET-MAD's energies favour large dipoles more than r²SCAN's do, so it probably exaggerates differences between layers. The slab's free faces can set its gap. The melt's height is fixed by an assumed volume for each oxide, which the added thickness mostly repeats.", "note": "This is one small glass. Its step scatters from glass to glass by 0.6 to 1.2 V, depending on the layer, so only the mean of many is a prediction. A state's shares are as our DFT code divides it among the atoms, and another division would give other shares.", "caution": "Some of these results are doubtful; see the notes after them.", "zero_of_the_shifts": "The blank only adds HfO₂ to HfO₂, which should shift nothing, yet its vacuum step lies 0.21 ± 0.05 V from that of the stack with no layer, for an unknown cause. So the zero of these shifts is unsure by about that much, and those from the blank were mostly more negative than the measured ones.", "threshold_shift_of_all_cells_V": {"mean": -0.228, "standard_error": 0.063, "cells": 125, "mean_from_the_stack_with_no_layer": -0.016}, "r2SCAN": {"vacuum_step_hafnia_less_silica_eV": -1.875, "slab_gap_eV": 1.994, "highest_filled_state_shares": {"O": 0.94, "Si": 0.0, "Hf": 0.06, "Nd": 0.0, "U": 0.0}, "lowest_empty_state_shares": {"O": 0.08, "Si": 0.0, "Hf": 0.0, "Nd": 0.0, "U": 0.91}, "threshold_shift_V": 0.276, "largest_force_left_eV_per_angstrom": 4.325, "dopants": {"Nd": {"effective_coordination_number": 6.08, "oxygen_bond_angstrom": 2.392, "share_of_its_oxygens_on_Si": 0.55, "share_of_its_oxygens_on_Hf": 0.55}, "U": {"effective_coordination_number": 4.0, "oxygen_bond_angstrom": 1.954, "share_of_its_oxygens_on_Si": 0.4, "share_of_its_oxygens_on_Hf": 0.4}}, "Si_O_Si_bridges": 41, "oxygens_on_one_Si": 14, "O_O_bonds": 0}, "structure_from_the_learned_potentials": {"cell_angstrom": [10.5, 10.5, 28.0], "elements": "O O Si O O Si O Si Si O O O Si O O O O O O O O O O Si O O O O O Si Si O Si Si O O O O Si O O O O Si Si O Si Si Si O O Si Si O Si O O O Si O O O Si O Si O O Si O O O Si O O Hf O O O Hf O Hf O O O O O O Hf O O Hf O O O O O Hf O Hf O Hf O Hf O Hf Hf O Hf Hf Hf O Hf O O Hf O O Hf O Hf O Hf O O O O O O O O Hf Hf O Hf O O O O Hf O Hf O O O Nd U O O U O O Nd O O O O O", "tags": "1011100100000111101111000110011001011110001000101000001011010010000110101212212112111221121111211222112222122221212121221122122111121112222112121111111111111", "positions_angstrom": [[6.806, 7.29, 11.182], [4.267, 9.809, 8.683], [1.409, 4.931, 10.505], [6.521, 2.321, 13.947], [0.352, 0.246, 12.479], [1.011, 0.326, 6.636], [6.202, 9.382, 6.763], [7.724, 1.843, 13.0], [4.406, 6.244, 7.105], [1.91, 1.123, 5.534], [3.037, 5.492, 7.495], [6.726, 3.792, 5.075], [10.164, 8.204, 6.523], [1.085, 6.408, 9.947], [9.086, 2.8, 13.03], [2.783, 4.747, 11.34], [8.536, 4.13, 10.857], [7.624, 4.59, 7.493], [2.507, 9.255, 10.419], [6.22, 7.477, 13.799], [2.53, 5.738, 13.841], [2.779, 1.258, 9.985], [8.337, 10.475, 7.753], [10.288, 6.881, 9.065], [7.386, 8.302, 8.802], [1.681, 3.969, 9.211], [8.719, 8.077, 13.636], [5.408, 3.419, 7.357], [9.9, 5.67, 8.059], [3.234, 9.17, 11.874], [5.632, 7.412, 12.268], [10.489, 1.35, 7.341], [3.357, 1.663, 6.061], [3.563, 5.07, 12.745], [8.288, 2.269, 6.421], [2.504, 7.934, 12.61], [4.746, 6.054, 12.284], [3.201, 3.591, 15.943], [7.952, 8.067, 10.339], [9.252, 4.658, 5.571], [2.946, 2.609, 7.342], [0.332, 9.541, 5.91], [4.799, 8.732, 11.852], [2.288, 4.052, 7.67], [7.985, 3.82, 6.103], [8.599, 2.178, 9.057], [7.734, 2.878, 10.252], [4.647, 9.438, 7.142], [2.823, 10.349, 9.234], [0.233, 6.815, 5.888], [1.908, 10.267, 7.86], [6.268, 4.406, 8.346], [8.918, 1.454, 7.66], [4.84, 5.424, 5.739], [1.75, 2.981, 15.656], [10.433, 8.205, 8.137], [3.078, 0.014, 12.771], [6.385, 3.613, 9.712], [7.622, 9.087, 7.416], [9.14, 6.973, 10.166], [4.16, 0.255, 6.289], [5.475, 5.844, 8.313], [9.296, 4.248, 12.284], [4.175, 7.852, 6.895], [10.364, 5.351, 6.526], [8.543, 8.26, 6.364], [1.026, 4.237, 6.669], [2.27, 7.332, 14.104], [0.942, 8.131, 14.542], [4.233, 2.712, 5.145], [7.299, 1.848, 11.405], [5.255, 3.833, 5.76], [5.763, 9.443, 17.194], [6.785, 0.762, 22.865], [6.958, 2.779, 18.689], [6.788, 4.262, 22.875], [1.533, 0.76, 22.865], [8.82, 2.287, 17.679], [2.829, 9.503, 22.496], [0.121, 6.095, 17.497], [6.643, 6.01, 18.763], [9.555, 2.51, 21.106], [6.16, 0.774, 19.11], [3.962, 3.574, 13.235], [5.922, 4.844, 14.747], [9.226, 7.762, 22.917], [6.833, 6.009, 20.913], [4.71, 0.722, 17.409], [5.66, 4.268, 19.301], [6.83, 9.512, 20.908], [1.654, 5.892, 18.829], [0.602, 0.703, 19.17], [3.249, 9.691, 17.252], [5.567, 7.79, 19.285], [6.834, 2.519, 20.911], [8.279, 4.774, 16.026], [9.662, 4.224, 17.346], [1.581, 6.006, 20.913], [2.832, 2.506, 22.499], [6.785, 7.763, 22.866], [6.972, 9.304, 18.815], [10.166, 0.198, 15.292], [8.081, 9.509, 22.491], [4.301, 9.505, 21.106], [0.167, 0.76, 21.391], [8.082, 2.508, 22.495], [8.06, 4.563, 18.649], [8.082, 6.009, 22.498], [2.83, 6.004, 22.5], [0.167, 7.759, 21.392], [3.975, 7.756, 22.923], [4.972, 2.995, 15.002], [3.98, 4.255, 22.925], [8.51, 7.428, 16.042], [5.416, 7.757, 21.395], [0.525, 7.861, 19.318], [4.304, 6.007, 21.112], [10.01, 0.683, 17.146], [1.533, 7.756, 22.868], [0.17, 4.26, 21.396], [2.843, 4.32, 18.715], [1.882, 9.488, 18.792], [9.226, 0.757, 22.916], [9.553, 9.51, 21.1], [2.91, 7.405, 18.315], [3.974, 0.751, 22.918], [1.584, 2.516, 20.912], [1.393, 1.875, 16.965], [0.344, 4.086, 19.181], [3.332, 1.063, 18.9], [4.355, 7.884, 16.985], [5.421, 4.259, 21.399], [8.116, 7.521, 18.82], [2.003, 2.55, 18.873], [0.372, 4.34, 11.67], [4.306, 2.509, 21.112], [1.58, 9.507, 20.909], [9.229, 4.257, 22.919], [5.415, 0.757, 21.393], [5.861, 6.512, 16.961], [9.67, 7.914, 17.565], [1.537, 4.259, 22.873], [8.662, 9.85, 17.878], [9.554, 6.009, 21.109], [2.11, 10.312, 15.037], [7.384, 6.138, 14.902], [4.226, 1.094, 15.534], [0.651, 9.358, 17.251], [9.655, 9.498, 13.105], [3.415, 7.806, 15.227], [8.094, 0.347, 13.418], [2.222, 2.07, 11.993], [0.475, 3.926, 15.887], [5.801, 2.508, 17.088], [8.719, 5.385, 13.251], [8.644, 9.283, 11.126], [1.72, 2.072, 14.332]]}, "structure_after_r2SCAN": {"cell_angstrom": [10.5, 10.5, 28.0], "elements": "O O Si O O Si O Si Si O O O Si O O O O O O O O O O Si O O O O O Si Si O Si Si O O O O Si O O O O Si Si O Si Si Si O O Si Si O Si O O O Si O O O Si O Si O O Si O O O Si O O Hf O O O Hf O Hf O O O O O O Hf O O Hf O O O O O Hf O Hf O Hf O Hf O Hf Hf O Hf Hf Hf O Hf O O Hf O O Hf O Hf O Hf O O O O O O O O Hf Hf O Hf O O O O Hf O Hf O O O Nd U O O U O O Nd O O O O O", "tags": "1011100100000111101111000110011001011110001000101000001011010010000110101212212112111221121111211222112222122221212121221122122111121112222112121111111111111", "positions_angstrom": [[6.954, 7.713, 11.347], [4.267, 9.809, 8.683], [1.601, 5.034, 10.475], [6.855, 2.319, 13.919], [0.304, 0.856, 11.73], [1.011, 0.326, 6.636], [6.202, 9.382, 6.763], [8.01, 1.884, 12.929], [4.406, 6.244, 7.105], [1.91, 1.123, 5.534], [3.037, 5.492, 7.495], [6.726, 3.792, 5.075], [10.164, 8.204, 6.523], [1.131, 6.46, 9.915], [9.316, 2.889, 12.997], [3.025, 4.937, 11.252], [8.772, 4.175, 10.8], [7.624, 4.59, 7.493], [2.43, 9.231, 10.352], [6.432, 7.788, 13.928], [2.775, 5.81, 13.752], [2.904, 1.271, 9.885], [8.337, 10.475, 7.753], [10.288, 6.881, 9.065], [7.386, 8.302, 8.802], [1.784, 3.98, 9.246], [9.418, 8.289, 13.036], [5.408, 3.419, 7.357], [9.9, 5.67, 8.059], [3.109, 9.178, 11.828], [5.776, 7.682, 12.431], [10.489, 1.35, 7.341], [3.357, 1.663, 6.061], [3.842, 5.199, 12.659], [8.288, 2.269, 6.421], [2.149, 8.135, 12.68], [4.989, 6.266, 12.337], [3.589, 3.802, 15.811], [8.063, 8.22, 10.289], [9.252, 4.658, 5.571], [2.946, 2.609, 7.342], [0.332, 9.541, 5.91], [4.67, 8.794, 11.973], [2.288, 4.052, 7.67], [7.985, 3.82, 6.103], [8.599, 2.178, 9.057], [7.84, 2.973, 10.239], [4.647, 9.438, 7.142], [2.83, 10.347, 9.198], [0.233, 6.815, 5.888], [1.908, 10.267, 7.86], [6.268, 4.406, 8.346], [8.918, 1.454, 7.66], [4.84, 5.424, 5.739], [2.199, 3.123, 15.347], [10.433, 8.205, 8.137], [2.944, 0.1, 12.574], [6.478, 3.728, 9.762], [7.622, 9.087, 7.416], [9.162, 7.019, 10.188], [4.16, 0.255, 6.289], [5.475, 5.844, 8.313], [9.569, 4.283, 12.202], [4.175, 7.852, 6.895], [10.364, 5.351, 6.526], [8.543, 8.26, 6.364], [1.026, 4.237, 6.669], [2.391, 7.348, 14.136], [1.151, 7.732, 15.131], [4.233, 2.712, 5.145], [7.431, 1.97, 11.41], [5.255, 3.833, 5.76], [6.577, 9.558, 16.746], [7.736, 0.866, 22.394], [7.736, 2.857, 18.32], [7.739, 4.366, 22.403], [2.485, 0.864, 22.394], [9.457, 2.4, 17.225], [3.781, 9.606, 22.025], [0.932, 6.148, 17.137], [7.686, 6.041, 18.201], [10.506, 2.614, 20.634], [6.975, 0.842, 18.69], [4.391, 3.769, 13.121], [6.61, 4.974, 14.501], [10.178, 7.866, 22.446], [7.784, 6.112, 20.442], [5.507, 0.788, 17.059], [6.54, 4.412, 18.806], [7.781, 9.616, 20.436], [2.591, 6.022, 18.358], [1.377, 0.852, 18.785], [4.054, 9.76, 16.863], [6.605, 7.807, 18.852], [7.785, 2.622, 20.44], [8.633, 5.258, 16.533], [10.338, 4.389, 17.212], [2.533, 6.11, 20.442], [3.783, 2.61, 22.028], [7.737, 7.867, 22.395], [7.863, 9.303, 18.322], [10.825, 0.319, 14.758], [9.032, 9.612, 22.02], [5.253, 9.608, 20.634], [1.119, 0.864, 20.92], [9.034, 2.612, 22.024], [9.012, 4.458, 18.729], [9.033, 6.113, 22.027], [3.782, 6.108, 22.029], [1.118, 7.863, 20.921], [4.926, 7.86, 22.452], [5.391, 3.176, 14.867], [4.931, 4.358, 22.454], [9.091, 7.658, 15.472], [6.367, 7.86, 20.924], [1.515, 8.026, 18.765], [5.256, 6.11, 20.641], [10.634, 0.854, 16.611], [2.485, 7.86, 22.397], [1.122, 4.363, 20.924], [3.769, 4.422, 18.48], [2.648, 9.811, 18.377], [10.178, 0.86, 22.445], [10.504, 9.614, 20.628], [3.925, 7.233, 17.617], [4.926, 0.855, 22.447], [2.536, 2.62, 20.441], [2.005, 1.945, 16.576], [1.254, 4.132, 18.713], [4.072, 1.109, 18.489], [5.099, 8.051, 16.296], [6.372, 4.362, 20.928], [9.1, 7.566, 18.137], [2.853, 2.732, 18.4], [0.644, 4.328, 11.633], [5.258, 2.613, 20.64], [2.531, 9.611, 20.438], [10.181, 4.361, 22.448], [6.367, 0.86, 20.922], [6.603, 6.746, 16.478], [10.704, 8.034, 16.782], [2.488, 4.363, 22.402], [9.5, 9.882, 17.298], [10.506, 6.113, 20.638], [2.751, 10.495, 14.864], [7.918, 6.337, 14.759], [4.687, 1.289, 15.291], [1.474, 9.698, 16.78], [10.104, 9.833, 12.512], [3.78, 8.05, 14.746], [8.461, 0.382, 13.237], [2.297, 2.231, 11.748], [0.849, 3.944, 15.536], [6.399, 2.626, 16.748], [9.166, 5.494, 13.166], [8.902, 9.536, 10.731], [2.277, 2.222, 14.035]]}, "notes_on_the_results": {"known_limit": "Where our DFT code holds a lanthanide's 4f shell in the core, it uses pslibrary's PAW files with an added f projector. That projector was set by agreement with VASP, so a repeat in VASP isn't wholly independent. "}, "run_times": ["melt and quench of 2 cells with the learned potential PET-MAD, 64 runs (157 atoms): 1,991 to 5,179 s each on 4 vCPUs (AMD EPYC, Intel Xeon).", "r²SCAN relaxation in our DFT code, 126 runs (157 atoms): 367 to 2,082 s each on 16 vCPUs (AMD EPYC, Intel Xeon).", "HSE06 single point in our DFT code, 4 runs (157 atoms): 545 to 947 s each on 16 vCPUs (AMD EPYC)."]}